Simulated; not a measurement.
{"material": "amorphous La₀.₇Al₀.₃O₁.₅ on 4H-SiC", "family": "amorphous insulators on GaN and silicon carbide", "design": {"channel": "4H-SiC", "host": "La", "guest": "Al", "share": 0.3, "nitrogen": 0}, "what": "one cell of amorphous La₀.₇Al₀.₃O₁.₅", "formula": "Al12La28O60", "method": "Quenched from the melt with the learned potential PET-MAD, which also gave the vibrations, and relaxed with its cell in r²SCAN (our DFT code). The gap with vibrations is from one snapshot, so its difference from the gap at rest is noisy. A gap is at Γ. It passes over one filled level for every 20 anions, and up to as many empty ones that are spread over fewer than ten atoms. The optical permittivity is from r²SCAN in VASP.", "check_against_measurements": {"summary": "Barriers for holes were compared with 18 photoemission values from three groups, mostly of simple oxides on GaN. A change of insulator within one group's values was 0.63 eV off, against 1.03 eV for predicting no change, but among the metal oxides alone it was hardly better than predicting no change. Barriers for electrons failed the same check (1.6 eV off, no better than no change), and oxynitrides, the interface's own dipole and the other properties are unchecked.", "properties": {"barrier for holes": {"bar": "missed, with an error in a change of 0.63 eV, where 0.5 was allowed and predicting no change gives 1.03", "least_change_taken_as_resolved": "0.65 eV"}}, "failed": {"barrier for electrons": "an error in a change of 1.63 eV, against a bar of 0.50 and 1.60 for predicting no change"}}, "known_limit": "Against 12 measured cases on GaN and SiC, ten of this method's conduction edges were within about 0.8 eV, as often high as low. MgO's was about 3 eV too low, and that of an oxide of Al and Ti 1.5 eV too high. So a change in the barrier for electrons between insulators was no better than predicting none.", "caveats": ["By our own rule, a cell is partly crystallised if its cations' strongest Bragg peak is over half a perfect crystal's. Glassy ones have 0.15 to 0.4 of it, and some lie between.", "The hybrid's gaps of these glasses can miss those of real films by about 2 eV either way. Silica's is 9.9 eV against a measured 8.9 (Afanas'ev and Stesmans, 2000), and MgO's barriers on GaN are 2.3 eV for holes and 0.1 for electrons, against a measured 1.2 and 2.8 (Supardan and colleagues, 2019)."], "quench_ps": 13.8, "partly_crystallised": false, "density_g_cm3": 5.344, "optical_permittivity_zz": 3.761, "gap_ev": {"r2scan": 4.074, "hse06": 5.131, "dielectric_dependent_pbe0": 6.011, "dielectric_dependent_pbe0_with_vibrations": 5.779}, "cations": {"Al": {"anions_around": 4.0, "median_bond_angstrom": 1.765}, "La": {"anions_around": 6.5, "median_bond_angstrom": 2.48}}, "largest_force_left_ev_angstrom": 0.048, "structure_from_learned_potential": {"lattice_angstrom": [[11.682, 0.0, 0.0], [0.0, 11.682, 0.0], [0.0, 0.0, 11.682]], "sites_fractional": [["O", 0.2015, 0.0318, 0.2938], ["Al", 0.6042, 0.9926, 0.2933], ["La", 0.4465, 0.9212, 0.7754], ["Al", 0.711, 0.1973, 0.4139], ["O", 0.7239, 0.1175, 0.8113], ["O", 0.4112, 0.7089, 0.0882], ["O", 0.2795, 0.2783, 0.623], ["Al", 0.0676, 0.4444, 0.267], ["Al", 0.7199, 0.0741, 0.954], ["La", 0.39, 0.4403, 0.7402], ["O", 0.9018, 0.9144, 0.3852], ["O", 0.9505, 0.4761, 0.1783], ["La", 0.315, 0.9652, 0.4614], ["La", 0.9034, 0.3742, 0.4538], ["O", 0.3338, 0.7358, 0.842], ["O", 0.1396, 0.8212, 0.5254], ["O", 0.9627, 0.9309, 0.8687], ["O", 0.5865, 0.3762, 0.8058], ["La", 0.529, 0.3578, 0.2926], ["O", 0.8541, 0.1864, 0.3724], ["La", 0.7512, 0.5538, 0.2513], ["Al", 0.8557, 0.87, 0.2475], ["O", 0.7238, 0.6051, 0.744], ["O", 0.3962, 0.8367, 0.5912], ["O", 0.4039, 0.3317, 0.1412], ["La", 0.5154, 0.7346, 0.4657], ["O", 0.2387, 0.9409, 0.8027], ["La", 0.2575, 0.6993, 0.6299], ["O", 0.9015, 0.3795, 0.9018], ["La", 0.0156, 0.086, 0.4032], ["O", 0.4929, 0.9666, 0.1941], ["O", 0.6352, 0.8248, 0.6899], ["La", 0.7602, 0.9473, 0.5472], ["O", 0.1634, 0.8235, 0.0115], ["O", 0.7176, 0.9196, 0.221], ["O", 0.3498, 0.2808, 0.3907], ["O", 0.0493, 0.5158, 0.4016], ["La", 0.277, 0.8843, 0.1614], ["O", 0.4418, 0.113, 0.8272], ["O", 0.5638, 0.7013, 0.8877], ["O", 0.2121, 0.4589, 0.2328], ["La", 0.2542, 0.4371, 0.0277], ["La", 0.0619, 0.9379, 0.6813], ["O", 0.924, 0.0598, 0.5973], ["La", 0.246, 0.2146, 0.2194], ["O", 0.0927, 0.1643, 0.759], ["Al", 0.2007, 0.8073, 0.8701], ["O", 0.8214, 0.3636, 0.637], ["O", 0.1986, 0.5089, 0.6771], ["Al", 0.4237, 0.668, 0.9431], ["O", 0.6012, 0.9104, 0.4213], ["O", 0.8068, 0.5689, 0.4588], ["La", 0.0272, 0.5368, 0.8057], ["O", 0.8963, 0.8103, 0.6205], ["O", 0.0618, 0.2938, 0.2971], ["O", 0.1161, 0.556, 0.9672], ["O", 0.3271, 0.3174, 0.8843], ["O", 0.9421, 0.9004, 0.1264], ["O", 0.6613, 0.398, 0.1056], ["La", 0.6679, 0.475, 0.5872], ["O", 0.7514, 0.9235, 0.9654], ["O", 0.8967, 0.6429, 0.9097], ["O", 0.1637, 0.7226, 0.2262], ["O", 0.1058, 0.7367, 0.7732], ["O", 0.5055, 0.6097, 0.6498], ["La", 0.6077, 0.8062, 0.08], ["La", 0.5753, 0.1906, 0.6992], ["La", 0.5224, 0.3049, 0.9834], ["La", 0.0215, 0.6956, 0.092], ["O", 0.5987, 0.1195, 0.0299], ["Al", 0.3929, 0.2387, 0.5283], ["La", 0.733, 0.5152, 0.9325], ["O", 0.3208, 0.5894, 0.4673], ["Al", 0.1499, 0.2009, 0.626], ["O", 0.6974, 0.1383, 0.5514], ["Al", 0.4754, 0.0364, 0.0597], ["O", 0.4768, 0.9163, 0.9712], ["O", 0.8797, 0.7197, 0.2632], ["Al", 0.5968, 0.6865, 0.7408], ["La", 0.2118, 0.4283, 0.4863], ["O", 0.6959, 0.3505, 0.4072], ["La", 0.3319, 0.6236, 0.2685], ["O", 0.052, 0.29, 0.5563], ["O", 0.6096, 0.1424, 0.3185], ["O", 0.3758, 0.8056, 0.3412], ["O", 0.335, 0.0896, 0.0724], ["O", 0.433, 0.1005, 0.5623], ["O", 0.8599, 0.1137, 0.0089], ["La", 0.97, 0.716, 0.4479], ["O", 0.4124, 0.5199, 0.9306], ["O", 0.5506, 0.5633, 0.3266], ["O", 0.4953, 0.3422, 0.5746], ["La", 0.8911, 0.2098, 0.7343], ["La", 0.8253, 0.792, 0.8058], ["Al", 0.9012, 0.9665, 0.9997], ["O", 0.7192, 0.6444, 0.084], ["La", 0.2456, 0.1379, 0.8928], ["O", 0.135, 0.2623, 0.0454], ["O", 0.1651, 0.0739, 0.5474], ["La", 0.9417, 0.294, 0.0705]]}, "structure_after_r2scan": {"lattice_angstrom": [[11.804, -0.267, 0.166], [-0.267, 11.742, -0.386], [0.166, -0.386, 11.618]], "sites_fractional": [["O", 0.2081, 0.0356, 0.2917], ["Al", 0.6069, 0.9853, 0.2989], ["La", 0.4414, 0.9102, 0.7857], ["Al", 0.7236, 0.1996, 0.4126], ["O", 0.7235, 0.1039, 0.7952], ["O", 0.3989, 0.7062, 0.0879], ["O", 0.2829, 0.2845, 0.618], ["Al", 0.0732, 0.4463, 0.2769], ["Al", 0.7235, 0.0618, 0.9368], ["La", 0.3955, 0.4401, 0.7386], ["O", 0.8959, 0.9174, 0.3821], ["O", 0.948, 0.4553, 0.2011], ["La", 0.3076, 0.9618, 0.4649], ["La", 0.9121, 0.3832, 0.4581], ["O", 0.3073, 0.7412, 0.8384], ["O", 0.1377, 0.8278, 0.5252], ["O", 0.9733, 0.9278, 0.8727], ["O", 0.5872, 0.3661, 0.819], ["La", 0.54, 0.3573, 0.2928], ["O", 0.8675, 0.1943, 0.3719], ["La", 0.7513, 0.5528, 0.2456], ["Al", 0.8497, 0.8664, 0.244], ["O", 0.7137, 0.6139, 0.7598], ["O", 0.3857, 0.8376, 0.5971], ["O", 0.4097, 0.3554, 0.1458], ["La", 0.5145, 0.738, 0.4783], ["O", 0.2259, 0.9412, 0.8005], ["La", 0.2413, 0.7005, 0.628], ["O", 0.899, 0.3635, 0.895], ["La", 0.0183, 0.0871, 0.4021], ["O", 0.4955, 0.9664, 0.1991], ["O", 0.6274, 0.8203, 0.6714], ["La", 0.7598, 0.9504, 0.5577], ["O", 0.154, 0.8258, 0.0141], ["O", 0.7113, 0.9032, 0.2189], ["O", 0.3595, 0.2891, 0.3885], ["O", 0.0605, 0.5284, 0.4131], ["La", 0.2814, 0.8783, 0.1603], ["O", 0.4419, 0.1042, 0.8218], ["O", 0.5336, 0.7315, 0.8758], ["O", 0.212, 0.4617, 0.2294], ["La", 0.2615, 0.4387, 0.0271], ["La", 0.0583, 0.9518, 0.6794], ["O", 0.9278, 0.064, 0.5948], ["La", 0.2516, 0.2211, 0.2211], ["O", 0.096, 0.1711, 0.7671], ["Al", 0.1777, 0.8143, 0.8673], ["O", 0.8297, 0.3926, 0.646], ["O", 0.2053, 0.5091, 0.6806], ["Al", 0.3988, 0.6848, 0.9356], ["O", 0.6075, 0.9112, 0.4274], ["O", 0.8167, 0.5732, 0.4544], ["La", 0.0343, 0.5142, 0.8055], ["O", 0.8961, 0.8155, 0.6145], ["O", 0.0835, 0.305, 0.3284], ["O", 0.1066, 0.5313, 0.9777], ["O", 0.3361, 0.312, 0.8847], ["O", 0.9336, 0.9014, 0.1228], ["O", 0.6667, 0.3908, 0.106], ["La", 0.6738, 0.4833, 0.5788], ["O", 0.7525, 0.9127, 0.9504], ["O", 0.9015, 0.6224, 0.9119], ["O", 0.1654, 0.7193, 0.2236], ["O", 0.0822, 0.731, 0.7737], ["O", 0.5113, 0.6035, 0.647], ["La", 0.6028, 0.8007, 0.0705], ["La", 0.5713, 0.1868, 0.6927], ["La", 0.516, 0.2822, 0.9876], ["La", 0.0241, 0.6921, 0.0896], ["O", 0.6024, 0.1008, 0.0175], ["Al", 0.3969, 0.243, 0.5221], ["La", 0.7327, 0.4969, 0.9259], ["O", 0.3232, 0.5921, 0.4681], ["Al", 0.1492, 0.2113, 0.6334], ["O", 0.7145, 0.1532, 0.5544], ["Al", 0.4775, 0.0329, 0.0693], ["O", 0.4333, 0.9104, 0.9881], ["O", 0.8795, 0.7189, 0.2522], ["Al", 0.5945, 0.6931, 0.7408], ["La", 0.2148, 0.4243, 0.4858], ["O", 0.7074, 0.3507, 0.4073], ["La", 0.3308, 0.6263, 0.2709], ["O", 0.0495, 0.3005, 0.5801], ["O", 0.624, 0.1348, 0.3208], ["O", 0.3794, 0.8073, 0.3433], ["O", 0.3629, 0.1223, 0.0745], ["O", 0.4328, 0.1069, 0.5462], ["O", 0.8558, 0.1089, 0.0036], ["La", 0.9703, 0.7219, 0.4394], ["O", 0.3914, 0.538, 0.9126], ["O", 0.5668, 0.5573, 0.3422], ["O", 0.5061, 0.3399, 0.5754], ["La", 0.8842, 0.2227, 0.7207], ["La", 0.8552, 0.7688, 0.802], ["Al", 0.8969, 0.9638, 0.9989], ["O", 0.6993, 0.639, 0.0763], ["La", 0.2455, 0.1346, 0.8957], ["O", 0.1391, 0.2536, 0.051], ["O", 0.1622, 0.0844, 0.5458], ["La", 0.947, 0.2909, 0.0604]]}, "run_times": ["r²SCAN and HSE06 on the channel's crystal in our DFT code (8 atoms): 8 s on 16 vCPUs (Intel Xeon).", "melt, quench and vibrations of the glass with PET-MAD, 6 runs (100 atoms): 1,392 to 1,941 s each on 4 vCPUs (AMD EPYC).", "r²SCAN relaxation of the glass in our DFT code, 6 runs (100 atoms): 110 to 1,092 s each on 16 vCPUs (AMD EPYC, Intel Xeon).", "levels of the glass in our DFT code, once with HSE06 and twice with dielectric-dependent PBE0, 6 runs (100 atoms): 223 to 820 s each on 16 vCPUs (AMD EPYC, Intel Xeon).", "melt and quench of the insulator on the channel with PET-MAD, 10 runs (270 atoms): 967 to 1,431 s each on 16 vCPUs (AMD EPYC).", "r²SCAN relaxation of the stack in our DFT code, 10 runs (366 atoms): 293 to 808 s each on 16 vCPUs (AMD EPYC, Intel Xeon)."]}